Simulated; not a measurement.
{"material": "amorphous SiO₂/largely crystalline HfO₂ with an oxide layer of 50% Ga and 50% Yb", "family": "dipole layers between amorphous silica and largely crystalline hafnia", "design": {"dopant": "Ga", "codopant": "Yb", "share": 50}, "added_cations_1e14_per_cm2": {"Ga": 3.63, "Yb": 3.63}, "method": "Learned potentials made this structure. NEP89 quenched the two films, and PET-MAD relaxed them, and then, with every mass set to 25 u, melted the middle of the stack at 5000 K, held it at 3200 K for 4.5 ps, cooled it to 1400 K in 9 ps and then to 100 K, and relaxed it. r²SCAN in VASP at 420 eV (PAW, Γ point, dipole correction) then relaxed it for up to 12 steps, towards 0.12 eV/Å. Atoms tagged 0 stayed where the potentials put them, and those tagged 2 moved as one body. A threshold shift is the vacuum step of a blank, which is the same stack with a layer of HfO₂, less this stack's. The learned potential is poor for open 4f shells, so it melted Lu in place of Yb, and only the DFT relaxation tells the two apart. There Yb is trivalent, with its 4f electrons held in the core, so their levels are left out of the gap. Our DFT code has no PAW file of Eu, Gd or Yb with 4f in the core, so VASP calculated these cells. The undoped ones are our DFT code's.", "check_against_measurements": "This method missed its check: for six elements, differences between mean shifts were 0.32 V off, where 0.25 was allowed and predicting no change gives 0.44. That supports a large change's direction, and not its size. The other quantities are unchecked. No measured shift was compared for Ga. No measured shift was compared for Yb.", "limits": "There is no silicon channel, gate metal or fixed charge, and the layer was put at the interface by hand. The potentials have no explicit long-range electrostatics. PET-MAD's energies favour large dipoles more than r²SCAN's do, so it probably exaggerates differences between layers. The slab's free faces can set its gap. The melt's height is fixed by an assumed volume for each oxide, which the added thickness mostly repeats.", "note": "This is one small glass. Its step scatters from glass to glass by 0.6 to 1.2 V, depending on the layer, so only the mean of many is a prediction. A state's shares are of its weight inside VASP's PAW spheres, and another division would give other shares.", "zero_of_the_shifts": "The blank only adds HfO₂ to HfO₂, which should shift nothing, yet its vacuum step lies 0.26 ± 0.05 V from that of the stack with no layer, for an unknown cause. So the zero of these shifts is unsure by about that much, and those from the blank were mostly more negative than the measured ones.", "threshold_shift_of_all_cells_V": {"mean": 0.029, "standard_error": 0.077, "cells": 128, "mean_from_the_stack_with_no_layer": 0.294}, "r2SCAN": {"vacuum_step_hafnia_less_silica_eV": 0.288, "slab_gap_eV": 3.606, "highest_filled_state_shares": {"O": 0.94, "Si": 0.0, "Hf": 0.06, "Ga": 0.0, "Yb": 0.0}, "lowest_empty_state_shares": {"O": 0.4, "Si": 0.13, "Hf": 0.09, "Ga": 0.19, "Yb": 0.18}, "threshold_shift_V": -2.117, "largest_force_left_eV_per_angstrom": 0.197, "dopants": {"Ga": {"effective_coordination_number": 4.15, "oxygen_bond_angstrom": 1.87, "share_of_its_oxygens_on_Si": 0.44, "share_of_its_oxygens_on_Hf": 0.5}, "Yb": {"effective_coordination_number": 5.34, "oxygen_bond_angstrom": 2.193, "share_of_its_oxygens_on_Si": 0.39, "share_of_its_oxygens_on_Hf": 0.67}}, "Si_O_Si_bridges": 41, "oxygens_on_one_Si": 14, "O_O_bonds": 0}, "structure_from_the_learned_potentials": {"cell_angstrom": [10.5, 10.5, 29.0], "elements": "O O Si O O Si O O O O Si Si O Si O O Si Si Si O Si O O O Si Si O O O O Si Si O O O O Si O O O O O Si O Si Si O Si O O O O Si O O O O O O O O Si O Si Si Si O O Si O O O O O Hf O O O O O O Hf Hf Hf Hf O Hf Hf O O O O O O O Hf O Hf O O O O O O Hf O Hf Hf O O Hf O Hf O O O O O Hf Hf Hf O O Hf O O O Hf O O O Hf Hf O O Hf O O O O Hf Hf O O Ga O Ga O Ga O Yb Yb O O O O Yb Ga O O O O O Yb", "tags": "10011100110111100111001010010100011010000001010000110001011001111111010121122121211112211111222221211221122211222122111111112222111221221211222211111111111111111111", "positions_angstrom": [[8.817, 8.789, 15.32], [4.109, 6.675, 7.57], [1.584, 4.051, 8.094], [8.703, 3.731, 12.542], [9.885, 6.817, 12.539], [2.055, 2.84, 10.859], [2.352, 7.379, 5.817], [8.678, 5.124, 7.711], [3.2, 1.862, 10.259], [8.875, 3.426, 9.827], [1.629, 8.667, 6.538], [8.014, 3.212, 11.175], [8.136, 8.505, 12.479], [1.023, 8.635, 9.643], [5.718, 1.174, 10.004], [1.655, 8.47, 8.164], [7.398, 9.168, 8.627], [6.801, 0.426, 10.949], [0.856, 0.244, 11.444], [2.521, 3.557, 12.25], [3.836, 0.393, 6.395], [2.869, 3.189, 7.626], [10.105, 8.027, 10.224], [0.127, 3.354, 7.93], [3.143, 9.151, 11.41], [7.943, 5.652, 6.347], [7.91, 9.407, 5.527], [0.916, 10.248, 9.884], [6.96, 10.434, 7.707], [2.258, 10.29, 12.161], [5.672, 6.67, 7.99], [6.789, 10.482, 6.086], [5.194, 10.15, 5.845], [4.029, 9.811, 10.248], [7.803, 1.604, 11.467], [5.534, 3.272, 6.752], [9.604, 8.252, 11.789], [0.074, 8.82, 6.05], [6.182, 8.06, 8.686], [6.534, 6.389, 6.659], [7.602, 4.289, 5.474], [2.514, 9.981, 6.144], [3.943, 3.288, 6.396], [2.138, 8.073, 10.714], [9.007, 8.393, 6.252], [0.545, 0.656, 15.875], [3.984, 0.674, 8.001], [2.973, 6.073, 6.564], [8.116, 2.613, 7.377], [3.692, 1.853, 5.642], [0.8, 1.865, 11.354], [1.708, 3.988, 9.758], [9.042, 3.619, 8.225], [3.614, 4.779, 5.742], [7.008, 1.477, 5.441], [6.337, 6.764, 11.341], [8.846, 6.849, 5.7], [4.046, 8.393, 12.539], [6.666, 4.056, 11.024], [8.65, 8.45, 7.851], [5.913, 5.393, 8.958], [4.198, 0.794, 9.584], [7.735, 2.265, 14.713], [8.409, 3.619, 14.164], [3.707, 4.637, 12.641], [5.839, 5.393, 10.632], [6.222, 7.775, 14.201], [4.357, 5.055, 11.212], [7.038, 2.917, 6.211], [7.641, 9.803, 10.086], [1.665, 5.462, 7.316], [2.804, 5.878, 13.192], [0.571, 5.957, 23.552], [9.95, 3.897, 14.64], [2.076, 4.072, 19.593], [8.211, 7.698, 21.543], [5.49, 0.702, 21.739], [7.381, 4.864, 14.588], [8.255, 2.446, 23.498], [1.509, 7.752, 17.41], [0.565, 2.457, 23.557], [2.963, 9.366, 17.157], [0.289, 7.458, 19.269], [0.166, 8.058, 15.868], [2.953, 6.124, 17.268], [0.564, 9.459, 23.559], [6.963, 4.197, 23.125], [5.45, 7.773, 19.486], [4.605, 9.444, 19.966], [6.911, 2.886, 18.948], [10.086, 0.752, 14.614], [5.768, 3.202, 16.692], [8.211, 4.195, 21.54], [8.255, 9.443, 23.504], [5.49, 4.202, 21.735], [1.713, 7.708, 23.13], [0.24, 0.705, 21.741], [10.346, 0.797, 19.218], [2.961, 7.714, 21.543], [7.074, 5.39, 18.744], [9.835, 6.353, 15.325], [8.211, 0.694, 21.545], [5.49, 7.706, 21.737], [4.698, 4.157, 13.8], [0.307, 3.818, 16.519], [0.238, 7.707, 21.743], [4.375, 2.453, 22.024], [6.961, 7.698, 23.128], [4.071, 7.742, 18.013], [6.237, 10.184, 12.278], [1.711, 0.707, 23.133], [8.26, 5.942, 23.498], [9.626, 2.452, 22.027], [2.158, 10.372, 18.669], [5.814, 2.451, 23.552], [3.006, 9.459, 23.503], [5.024, 5.702, 16.622], [9.468, 2.448, 19.96], [5.454, 4.244, 18.61], [7.366, 2.011, 17.123], [8.648, 4.205, 19.228], [8.247, 0.615, 18.525], [1.888, 6.122, 19.226], [8.292, 9.46, 17.459], [2.962, 4.205, 21.539], [3.011, 5.957, 23.493], [3.009, 2.46, 23.501], [9.628, 5.951, 22.026], [9.614, 5.996, 19.915], [4.637, 9.937, 16.49], [4.714, 5.886, 19.872], [9.624, 9.454, 22.03], [6.96, 0.697, 23.13], [0.304, 4.23, 18.455], [5.818, 5.951, 23.549], [4.378, 5.954, 22.021], [6.744, 8.325, 18.018], [0.24, 4.202, 21.741], [3.291, 4.266, 18.046], [10.15, 9.396, 19.872], [1.716, 4.205, 23.128], [4.374, 9.455, 22.028], [5.813, 9.45, 23.556], [2.961, 0.711, 21.546], [3.031, 7.58, 13.9], [1.233, 7.726, 14.158], [3.052, 1.071, 19.689], [10.234, 0.091, 17.211], [5.625, 4.465, 15.343], [1.46, 2.122, 19.579], [8.178, 0.133, 14.149], [8.193, 6.915, 14.082], [8.849, 3.336, 17.181], [1.178, 2.07, 16.342], [9.562, 7.853, 17.713], [3.474, 7.611, 15.634], [5.507, 8.044, 16.196], [6.109, 8.284, 12.408], [4.12, 2.582, 19.843], [7.32, 0.162, 16.134], [1.678, 5.199, 15.904], [10.206, 9.798, 12.145], [1.603, 9.918, 15.699], [0.706, 5.627, 13.805]]}, "structure_after_r2SCAN": {"cell_angstrom": [10.5, 10.5, 29.0], "elements": "O O Si O O Si O O O O Si Si O Si O O Si Si Si O Si O O O Si Si O O O O Si Si O O O O Si O O O O O Si O Si Si O Si O O O O Si O O O O O O O O Si O Si Si Si O O Si O O O O O Hf O O O O O O Hf Hf Hf Hf O Hf Hf O O O O O O O Hf O Hf O O O O O O Hf O Hf Hf O O Hf O Hf O O O O O Hf Hf Hf O O Hf O O O Hf O O O Hf Hf O O Hf O O O O Hf Hf O O Ga O Ga O Ga O Yb Yb O O O O Yb Ga O O O O O Yb", "tags": "10011100110111100111001010010100011010000001010000110001011001111111010121122121211112211111222221211221122211222122111111112222111221221211222211111111111111111111", "positions_angstrom": [[9.132, 8.876, 15.159], [4.109, 6.675, 7.57], [1.584, 4.051, 8.094], [8.944, 3.751, 12.438], [10.105, 6.895, 12.494], [2.158, 2.903, 10.874], [2.352, 7.379, 5.817], [8.678, 5.124, 7.711], [3.315, 1.947, 10.251], [8.927, 3.398, 9.8], [1.629, 8.667, 6.538], [8.122, 3.218, 11.174], [8.28, 8.51, 12.374], [1.128, 8.692, 9.652], [5.814, 1.231, 9.971], [1.655, 8.47, 8.164], [7.398, 9.168, 8.627], [6.878, 0.46, 10.933], [1.0, 0.297, 11.463], [2.64, 3.633, 12.259], [3.836, 0.393, 6.395], [2.869, 3.189, 7.626], [10.204, 8.08, 10.165], [0.127, 3.354, 7.93], [3.286, 9.192, 11.379], [7.943, 5.652, 6.347], [7.91, 9.407, 5.527], [1.057, 10.304, 9.894], [6.96, 10.434, 7.707], [2.407, 10.325, 12.149], [5.672, 6.67, 7.99], [6.789, 10.482, 6.086], [5.194, 10.15, 5.845], [4.132, 9.869, 10.203], [7.898, 1.617, 11.471], [5.534, 3.272, 6.752], [9.752, 8.296, 11.732], [0.074, 8.82, 6.05], [6.182, 8.06, 8.686], [6.534, 6.389, 6.659], [7.602, 4.289, 5.474], [2.514, 9.981, 6.144], [3.943, 3.288, 6.396], [2.258, 8.12, 10.697], [9.007, 8.393, 6.252], [0.978, 0.732, 15.635], [3.984, 0.674, 8.001], [2.973, 6.073, 6.564], [8.116, 2.613, 7.377], [3.692, 1.853, 5.642], [0.929, 1.913, 11.376], [1.743, 4.018, 9.755], [9.042, 3.619, 8.225], [3.614, 4.779, 5.742], [7.008, 1.477, 5.441], [6.444, 6.776, 11.253], [8.846, 6.849, 5.7], [4.264, 8.435, 12.426], [6.79, 4.081, 11.042], [8.65, 8.45, 7.851], [5.913, 5.393, 8.958], [4.283, 0.855, 9.57], [8.146, 2.343, 14.63], [8.772, 3.709, 14.068], [3.915, 4.635, 12.62], [5.944, 5.391, 10.614], [6.478, 7.731, 14.086], [4.465, 5.01, 11.144], [7.038, 2.917, 6.211], [7.7, 9.833, 10.054], [1.665, 5.462, 7.316], [3.131, 5.936, 13.174], [1.144, 6.114, 23.258], [10.324, 4.023, 14.458], [2.475, 4.279, 19.401], [8.784, 7.855, 21.249], [6.064, 0.86, 21.444], [7.731, 4.938, 14.481], [8.829, 2.603, 23.204], [1.906, 7.93, 17.209], [1.139, 2.614, 23.263], [3.372, 9.518, 16.931], [0.739, 7.625, 19.037], [0.527, 8.229, 15.735], [3.378, 6.262, 17.098], [1.137, 9.616, 23.265], [7.536, 4.354, 22.831], [5.868, 7.926, 19.248], [5.083, 9.65, 19.68], [7.42, 2.993, 18.774], [10.477, 0.832, 14.399], [6.189, 3.322, 16.57], [8.784, 4.352, 21.246], [8.829, 9.6, 23.21], [6.064, 4.36, 21.441], [2.286, 7.865, 22.836], [0.814, 0.862, 21.447], [10.94, 0.954, 18.944], [3.534, 7.871, 21.249], [7.536, 5.475, 18.528], [10.224, 6.483, 15.252], [8.784, 0.851, 21.251], [6.064, 7.863, 21.443], [4.98, 4.121, 13.696], [0.707, 3.967, 16.346], [0.812, 7.864, 21.449], [4.948, 2.61, 21.73], [7.535, 7.855, 22.834], [4.471, 7.907, 17.818], [6.338, 10.198, 12.239], [2.284, 0.864, 22.839], [8.834, 6.099, 23.204], [10.2, 2.609, 21.733], [2.577, 10.602, 18.398], [6.388, 2.608, 23.258], [3.58, 9.616, 23.209], [5.402, 5.857, 16.414], [10.052, 2.596, 19.683], [5.908, 4.321, 18.466], [7.824, 2.152, 16.969], [9.112, 4.343, 19.017], [8.865, 0.818, 18.263], [2.33, 6.3, 19.003], [8.735, 9.607, 17.309], [3.535, 4.362, 21.245], [3.585, 6.115, 23.199], [3.582, 2.618, 23.207], [10.202, 6.108, 21.732], [10.113, 6.135, 19.666], [5.034, 10.092, 16.264], [5.19, 6.036, 19.618], [10.198, 9.611, 21.736], [7.533, 0.855, 22.836], [0.754, 4.392, 18.242], [6.391, 6.108, 23.255], [4.952, 6.111, 21.727], [7.169, 8.478, 17.836], [0.814, 4.359, 21.447], [3.739, 4.42, 17.897], [10.667, 9.569, 19.599], [2.289, 4.362, 22.834], [4.947, 9.612, 21.734], [6.386, 9.608, 23.262], [3.535, 0.869, 21.252], [3.334, 7.657, 13.834], [1.538, 7.849, 14.002], [3.623, 1.232, 19.401], [10.725, -0.023, 16.919], [5.949, 4.549, 15.204], [2.033, 2.31, 19.362], [8.537, 0.228, 14.024], [8.508, 7.002, 14.074], [9.276, 3.504, 16.96], [1.475, 2.164, 16.221], [9.947, 7.967, 17.539], [3.848, 7.777, 15.521], [5.905, 8.203, 16.056], [6.306, 8.293, 12.331], [4.777, 2.68, 19.572], [7.72, 0.273, 16.015], [2.088, 5.331, 15.745], [10.319, 9.847, 12.112], [2.113, 10.079, 15.404], [1.03, 5.753, 13.694]]}, "run_times": ["melt and quench of 2 cells with the learned potential PET-MAD, 64 runs (164 atoms): 2,583 to 5,877 s each on 4 vCPUs (AMD EPYC, Intel Xeon).", "r²SCAN relaxation in VASP, 128 runs (164 atoms): 961 to 6,635 s each on 16 vCPUs (AMD EPYC, Intel Xeon).", "HSE06 single point in VASP, 4 runs (164 atoms): 1,147 to 1,885 s each on 16 vCPUs (AMD EPYC, Intel Xeon)."]}